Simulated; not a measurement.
{"formula": "Zr2VTe4", "space_group": "C2/m", "property": "electric field gradients and quadrupole couplings", "method": {"name": "r²SCAN+rVV10", "program": "dft", "known_error": "In our tests on 74 crystals, none a known magnet or with a U, 83 quadrupole couplings lay typically 10% from the measured ones, but small ones can be far off, and in four salts with nearly degenerate d orbitals Fe's Mössbauer splittings were mostly 1.6 to 3 times too large."}, "notes": ["The gradients are for atoms at rest. Vzz is the tensor's principal value of largest size. A coupling is the size of eQVzz/h, for the isotope's tabulated quadrupole moment Q (Stone, IAEA, INDC(NDS)-0833, 2021). A site's number counts its element's sites in the structure's order.", "Spin–orbit coupling is left out, which can move the gradients at and beside Te. In our tests it moved some heavy elements' by next to nothing, and Bi's in Bi₂Se₃ by over half.", "The gradients are those of the magnetic state, whose order, uneven filling of the orbitals or slight distortion can give a site a gradient or an asymmetry that the structure's symmetry forbids. Where it makes a site's atoms differ, the largest is given. An NQR line leaves out the hyperfine field of that order, which would split it.", "The remaining notes are on the crystal's structure and ground state.", "r²SCAN+rVV10 can give a metal moments that are too large, or that the real one lacks, and can choose the wrong order."], "caution": "Some of these results are doubtful; see the notes after them.", "values": {"sites": {"Zr": {"Vzz_1e21_V_per_m2": -4.62, "asymmetry": 0.19, "isotope": "91Zr", "quadrupole_coupling_size_MHz": 19.7, "highest_NQR_line_MHz": 5.86}, "V": {"Vzz_1e21_V_per_m2": -0.91, "asymmetry": 0.84, "Vzz_axis": "at 52° to its shortest bond (to Te)", "isotope": "51V", "quadrupole_coupling_size_MHz": 1.14, "highest_NQR_line_MHz": 0.227}, "Te1": {"Vzz_1e21_V_per_m2": -4.32, "asymmetry": 0.75}, "Te2": {"Vzz_1e21_V_per_m2": -5.53, "asymmetry": 0.39}}}, "structure": {"cell": {"a": 14.985, "b": 3.921, "c": 6.991, "beta": 117.07}, "sites": [["Zr", "4i", 0.2513, 0, 0.2832], ["V", "2a", 0, 0, 0], ["Te", "4i", 0.1064, 0, 0.4444], ["Te", "4i", 0.3759, 0, 0.0442]], "relaxed_in": "r²SCAN+rVV10", "starting_structure": "a calculated one from the Alexandria database"}, "ground_state": {"method": "r²SCAN+rVV10", "program": "dft", "energy_above_hull_meV_per_atom": 0, "magnetic_order": "antiferromagnetic"}, "notes_on_the_results": {"notes": ["By Löwdin's projections, V's d orbitals hold 3.90 electrons, and dxy + dx²−y² − (dxz + dyz)/2 − dz² is −0.01, with z along the axis of Vzz. These counts move charge from anions to cations, so they compare only between sites with like neighbours, and to about 0.03 electron. A positive imbalance makes Vzz more positive, but uneven p orbitals, which aren't counted, often outweigh it.", "At Zr, Te1 and Te2, a coarser mesh of k-points may change the gradient by up to a quarter, or by 0.04 × 10²¹ V/m² where it is small.", "Where the asymmetry is near 1, Vzz's sign and axis say little.", "The remaining notes are on the crystal's structure and ground state.", "In its magnetic order, a distortion shifts atoms by up to 0.02 Å, which is averaged out in the structure that is given."]}, "run_times": {"this_property": ["r²SCAN+rVV10 single point with electric field gradients, 2 runs (14 atoms, spin-polarised): 97 s (280 k-points) and 2.5 min (560 k-points) on 16 vCPUs (AMD EPYC).", "r²SCAN+rVV10 single point (14 atoms, 280 k-points, spin-polarised): 1.7 min on 16 vCPUs (AMD EPYC).", "Together these used 93 vCPU-minutes."]}}